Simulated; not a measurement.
{"formula": "KNaCa2Bi2", "space_group": "P4mm", "property": "Bader charges", "method": {"name": "r²SCAN+rVV10, with Bader's analysis of the density", "program": "our DFT code", "known_error": "In our tests on over 100 crystals, our DFT code's and VASP's mean charges of an element differed by 0.01 e in the median, and by about 0.3 e at most, in perchlorates, where our DFT code's match a calculation with all the electrons."}, "notes": ["A Bader charge is not an oxidation state: in a salt it's usually smaller, and in an alloy it also counts how the atoms share the space.", "Our own script averages the atoms' charges, and gives any maximum of the density on a bond between two like atoms of a non-metal or metalloid to those atoms.", "The values leave out spin–orbit coupling.", "The remaining notes are on the crystal's structure and ground state.", "Without spin–orbit coupling, the gap in r²SCAN+rVV10 of a compound of Pb, Bi or Po can be far wider than the real one, as it is in PbTe and Bi₂Te₃.", "With spin–orbit coupling a gap in r²SCAN+rVV10 is usually too narrow, so it needn't be nearer the real one than the gap without."], "values": {"mean_charges_e": {"K": 0.75, "Na": 0.83, "Ca": 1.34, "Bi": -2.13}, "mean_basin_volumes_Å3": {"K": 25.8, "Na": 14.4, "Ca": 17.1, "Bi": 77.0}}, "structure": {"cell": {"a": 5.3, "c": 8.127}, "sites": [["K", "1a", 0, 0, 0], ["Na", "1b", 0.5, 0.5, 0.2567], ["Ca", "2c", 0.5, 0, 0.6344], ["Bi", "1a", 0, 0, 0.4196], ["Bi", "1b", 0.5, 0.5, 0.8576]], "relaxed_in": "r²SCAN+rVV10", "starting_structure": "a calculated one from the Open Quantum Materials Database"}, "ground_state": {"method": "r²SCAN+rVV10", "program": "our DFT code", "energy_above_hull_meV_per_atom": 74, "magnetic_order": "none"}, "run_times": {"this_property": ["Our DFT code, r²SCAN+rVV10 single point with Bader charges (6 atoms, 150 k-points): 14 s on 4 vCPUs (Intel Xeon)."]}}